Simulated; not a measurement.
{"formula": "Sn3SeS3", "space_group": "Cmcm", "property": "relaxed structure and formation energy", "method": {"name": "r²SCAN+rVV10", "program": "dft"}, "notes": ["The values with spin–orbit coupling rest on a further run, with no atom moved. All the others leave it out.", "The hull is built from a list of measured and predicted phases of these elements, in the same method. Most of those were relaxed by a learned potential and then loosely by DFT, which in a few left the potential's cell as it was.", "The states at the Fermi level are averaged over about 0.1 eV.", "A label such as Sn1 counts that element's sites, in the structure's order.", "The formation energy is relative to grey Sn, trigonal Se and orthorhombic S₈.", "Our list of phases has no other structure of this formula, so none was compared."], "structure": {"cell": {"a": 11.273, "b": 11.175, "c": 5.52}, "sites": [["Sn", "4c", 0, 0.1339, 0.25], ["Sn", "8g", 0.2456, 0.3763, 0.25], ["Se", "4c", 0, 0.3726, 0.25], ["S", "4c", 0, 0.8826, 0.25], ["S", "8g", 0.2382, 0.1243, 0.25]], "relaxed_in": "r²SCAN+rVV10", "before_relaxation": {"source": "a calculated one from the Alexandria database", "space_group": "Cmcm", "cell": {"a": 11.495, "b": 11.329, "c": 5.595}, "sites": [["Sn", "4c", 0, 0.1312, 0.25], ["Sn", "8g", 0.2451, 0.3759, 0.25], ["Se", "4c", 0, 0.3689, 0.25], ["S", "4c", 0, 0.8859, 0.25], ["S", "8g", 0.2356, 0.1242, 0.25]]}}, "values": {"formation_energy_eV_per_atom": -0.383, "energy_above_hull_meV_per_atom": 127, "cohesive_energy_eV_per_atom": 3.57, "band_gap_eV": 0.0, "states_at_fermi_level_per_eV_per_atom": 0.38, "unenhanced_sommerfeld_coefficient_mJ_per_K2_per_mol_of_atoms": 0.91, "density_g_per_cm3": 5.08, "volume_Å3_per_atom": 24.83, "magnetic_order": "none", "formation_energy_with_spin_orbit_eV_per_atom": -0.375, "band_gap_with_spin_orbit_eV": 0.0, "states_at_fermi_level_with_spin_orbit_per_eV_per_atom": 0.38, "dimensions_of_bonding": 3, "is_polar": false, "nearest_neighbours_Å": {"Sn–Se": 2.67, "Sn–S": 2.69}, "neighbours": {"Sn1": "1 Se at 2.67 Å and 5 S (2 at 2.69, 2 at 2.77 and 1 at 2.81 Å) [SnSeS₅ octahedron, angles 86 to 94°]", "Sn2": "5 S at 2.77 to 2.87 Å and 1 Se at 2.77 Å [SnS₅Se octahedron, angles 85 to 95°]", "Se": "3 Sn (1 at 2.67 and 2 at 2.77 Å)", "S1": "5 Sn (2 at 2.77, 1 at 2.81 and 2 at 2.87 Å)", "S2": "5 Sn at 2.69 to 2.82 Å"}, "shortest_distances_of_other_pairs_Å": {"Sn–Sn": 3.87}, "lowest_mixture_of_other_formulas": [{"formula": "Sn2S3", "space_group": "Pnma", "share_of_atoms": 0.714, "formation_energy_eV_per_atom": -0.523, "structure_is_from": "the Materials Project"}, {"formula": "SnSe", "space_group": "Pnma", "share_of_atoms": 0.286, "formation_energy_eV_per_atom": -0.478, "structure_is_from": "the Materials Project"}], "energy_above_that_mixture_meV_per_atom": 127}, "notes_on_the_results": {"notes": ["DFT reaches this structure both by itself and after a learned potential has taken the relaxation's first steps. No distortion of lower symmetry was looked for, except any that an order of spins or orbitals brings, so the crystal may be unstable against one.", "Through its 1 Se and 5 S, Sn1 shares edges with 10 Sn, and corners with 2 Sn (Sn–S–Sn 172°). Through its 1 Se and 5 S, Sn2 shares edges with 8 Sn, and corners with 6 Sn (Sn–S/Se–Sn 172 to 178°).", "No moments survive from a start with parallel spins."], "on_the_method": {"known_error": "On compounds with a large volume per atom in our tests, it missed measured formation enthalpies by 0.06 eV per atom and volumes by 1.7% on average. Its competing phases and elements may have used any of our builds. Put on one zero, their energies agreed within 0.13 meV per atom in nine of ten, but about one magnetic run in fifty ended in another state."}}, "run_times": {"relaxation_and_ground_state": ["The learned potential PET-MAD, first guess at the structure, which DFT may not use (14 atoms): 10 s on 4 vCPUs (Intel Xeon).", "r²SCAN+rVV10 single point, 3 runs (14 atoms): from 24 s (120 k-points, light settings) to 43 s (24 k-points, spin-polarised) on 4 vCPUs (Intel Xeon), summing to 98 s.", "r²SCAN+rVV10 single point, 2 runs (14 atoms): 6 s (120 k-points, spin-polarised, light settings) and 7 s (250 k-points) on 16 vCPUs (AMD EPYC).", "r²SCAN+rVV10 relaxation, 3 runs (14 atoms): from 11 s (48 k-points, 5 steps) to 45 s (250 k-points, 5 steps) on 16 vCPUs (Intel Xeon), summing to 81 s.", "r²SCAN+rVV10 single point with band energies (14 atoms, 128 k-points, bands at 125 k-points): 12 s on 16 vCPUs (AMD EPYC).", "r²SCAN+rVV10 single point with density of states (14 atoms, 54 k-points, 432-point k-mesh for the density of states): 31 s on 16 vCPUs (Intel Xeon).", "r²SCAN+rVV10+SOC single point with density of states (14 atoms, 54 k-points, 432-point k-mesh for the density of states): 16 s on 16 vCPUs (AMD EPYC).", "Together these used 48 vCPU-minutes."]}}